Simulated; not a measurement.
{"material": "amorphous Ga₂Sn₂O₇ on monolayer WSe₂", "family": "amorphous insulators on monolayer channels", "design": {"channel": "WSe2", "host": "Ga", "guest": "Sn", "share": 0.5, "nitrogen": 0}, "what": "one cell of amorphous Ga₂Sn₂O₇", "formula": "Ga22Sn22O77", "method": "Quenched from the melt with the learned potential PET-MAD, which also gave the vibrations, and relaxed with its cell in r²SCAN (our DFT code). The gap with vibrations is from one snapshot, so its difference from the gap at rest is noisy. A gap is at Γ. It passes over one filled level for every 20 anions, and up to as many empty ones that are spread over fewer than ten atoms. The optical permittivity is from r²SCAN in VASP.", "check_against_measurements": {"summary": "This method failed its check, against 20 barriers for holes by photoemission on MoS₂ and WS₂ of one or more layers. A change of insulator was 1.31 eV off (root mean square), where 0.5 was allowed and predicting no change gives 1.28. The values were 1.0 eV off, and the worst, one each of TiO₂ and ZnO, 2.5 eV. Three changes of channel on silica were 0.95 eV off, against 0.57. Six conduction edges by internal photoemission were from 0.4 eV too low to 1.4 eV too high. These figures are from before hydrogen was tethered to the anions in the melt. The channel's gap, which the barrier for electrons subtracts, is unchecked, as are the density, the permittivity and the bonds.", "properties": {}}, "caveats": ["By our own rule, a cell is partly crystallised if its cations' strongest Bragg peak is over half a perfect crystal's. Glassy ones have 0.15 to 0.4 of it, and some lie between.", "The hybrid's gaps of these glasses can miss those of real films by about 2 eV either way. Silica's is 9.9 eV against a measured 8.9 (Afanas'ev and Stesmans, 2000)."], "quench_ps": 15.0, "partly_crystallised": false, "density_g_cm3": 5.694, "optical_permittivity_zz": 3.787, "gap_ev": {"r2scan": 1.765, "hse06": 2.839, "dielectric_dependent_pbe0": 3.709, "dielectric_dependent_pbe0_with_vibrations": 3.282}, "cations": {"Ga": {"anions_around": 4.5, "median_bond_angstrom": 1.884}, "Sn": {"anions_around": 5.727, "median_bond_angstrom": 2.067}}, "largest_force_left_ev_angstrom": 0.046, "structure_from_learned_potential": {"lattice_angstrom": [[11.641, 0.0, 0.0], [0.0, 11.641, 0.0], [0.0, 0.0, 11.641]], "sites_fractional": [["Ga", 0.0077, 0.9194, 0.0569], ["Sn", 0.7506, 0.081, 0.4723], ["O", 0.9399, 0.8382, 0.3584], ["Ga", 0.4326, 0.9406, 0.7147], ["O", 0.8938, 0.4673, 0.7672], ["O", 0.4516, 0.8625, 0.115], ["O", 0.2838, 0.1444, 0.9338], ["Sn", 0.4275, 0.3957, 0.6929], ["Sn", 0.9344, 0.5437, 0.5954], ["O", 0.5234, 0.6489, 0.2688], ["Sn", 0.8099, 0.4668, 0.0543], ["O", 0.861, 0.8861, 0.1112], ["Ga", 0.5494, 0.6053, 0.821], ["O", 0.8448, 0.1039, 0.9824], ["O", 0.4321, 0.6454, 0.529], ["O", 0.9759, 0.3855, 0.5539], ["Ga", 0.1136, 0.0952, 0.2727], ["O", 0.0602, 0.61, 0.7907], ["O", 0.6664, 0.7111, 0.1109], ["Sn", 0.3304, 0.9395, 0.4267], ["O", 0.7515, 0.2707, 0.6953], ["O", 0.5996, 0.0938, 0.3645], ["O", 0.6625, 0.6882, 0.5131], ["O", 0.1667, 0.2081, 0.5535], ["O", 0.7752, 0.3359, 0.943], ["Sn", 0.7944, 0.7627, 0.0092], ["O", 0.2458, 0.906, 0.0343], ["O", 0.032, 0.942, 0.5996], ["Ga", 0.7251, 0.0377, 0.9134], ["O", 0.226, 0.3674, 0.1345], ["O", 0.338, 0.892, 0.5961], ["Ga", 0.1797, 0.2641, 0.8602], ["Ga", 0.3361, 0.9825, 0.15], ["O", 0.4514, 0.0991, 0.1572], ["O", 0.8319, 0.6069, 0.9647], ["Ga", 0.6002, 0.0868, 0.2093], ["O", 0.6619, 0.7059, 0.7722], ["O", 0.1506, 0.0071, 0.4008], ["Sn", 0.5742, 0.8091, 0.2361], ["Sn", 0.3575, 0.7708, 0.9979], ["O", 0.2835, 0.8891, 0.2699], ["O", 0.4628, 0.0917, 0.7436], ["O", 0.6443, 0.4476, 0.1112], ["Ga", 0.6325, 0.5337, 0.5295], ["O", 0.6371, 0.4946, 0.8897], ["Ga", 0.6192, 0.1666, 0.7134], ["O", 0.1558, 0.4226, 0.8529], ["Sn", 0.524, 0.5782, 0.1141], ["O", 0.7246, 0.8128, 0.3326], ["O", 0.0931, 0.5869, 0.5003], ["O", 0.4228, 0.281, 0.5663], ["O", 0.6166, 0.1444, 0.5601], ["O", 0.8892, 0.7087, 0.6192], ["Sn", 0.8228, 0.7567, 0.4653], ["O", 0.8833, 0.5969, 0.4117], ["Ga", 0.5241, 0.7684, 0.5157], ["O", 0.7787, 0.2557, 0.4153], ["O", 0.6912, 0.2107, 0.1672], ["O", 0.8723, 0.3642, 0.1822], ["Ga", 0.0863, 0.7357, 0.8813], ["Ga", 0.8306, 0.229, 0.2664], ["Ga", 0.8429, 0.3045, 0.5563], ["Sn", 0.0477, 0.3428, 0.1394], ["O", 0.224, 0.045, 0.7102], ["Sn", 0.6285, 0.2851, 0.0207], ["Ga", 0.4992, 0.1898, 0.4496], ["O", 0.4943, 0.6681, 0.9638], ["O", 0.4531, 0.2888, 0.0141], ["O", 0.2323, 0.6968, 0.6682], ["O", 0.1214, 0.6812, 0.2652], ["O", 0.5984, 0.1289, 0.9476], ["O", 0.4222, 0.4494, 0.1875], ["O", 0.0628, 0.0192, 0.9505], ["O", 0.4028, 0.5215, 0.8169], ["O", 0.0636, 0.9585, 0.1971], ["O", 0.2447, 0.1253, 0.1887], ["O", 0.3052, 0.5162, 0.3716], ["O", 0.4874, 0.8626, 0.3915], ["O", 0.2314, 0.6768, 0.9184], ["O", 0.757, 0.8791, 0.8896], ["Sn", 0.2656, 0.613, 0.5154], ["O", 0.0075, 0.2084, 0.2456], ["Sn", 0.0526, 0.1095, 0.6223], ["Sn", 0.1104, 0.8457, 0.3232], ["Sn", 0.2384, 0.5628, 0.7823], ["O", 0.2809, 0.4788, 0.6314], ["O", 0.0478, 0.1898, 0.7821], ["Sn", 0.7258, 0.4214, 0.7676], ["Sn", 0.3624, 0.2565, 0.1652], ["O", 0.3779, 0.0892, 0.4873], ["O", 0.3367, 0.642, 0.1192], ["O", 0.9868, 0.7771, 0.9891], ["O", 0.7695, 0.9107, 0.5515], ["O", 0.3147, 0.2731, 0.7646], ["O", 0.1292, 0.8623, 0.8026], ["O", 0.2063, 0.7929, 0.4638], ["O", 0.6612, 0.9486, 0.1763], ["O", 0.5696, 0.4959, 0.6741], ["Ga", 0.0278, 0.5821, 0.3538], ["Ga", 0.4485, 0.4405, 0.3475], ["O", 0.0848, 0.4692, 0.2575], ["O", 0.5507, 0.8677, 0.6415], ["Sn", 0.1718, 0.856, 0.635], ["O", 0.8332, 0.0622, 0.3183], ["Ga", 0.007, 0.4819, 0.8724], ["O", 0.0689, 0.2545, 0.9905], ["Ga", 0.8172, 0.9175, 0.2573], ["Ga", 0.9745, 0.1489, 0.919], ["Sn", 0.7092, 0.8578, 0.7122], ["Ga", 0.3059, 0.1729, 0.6168], ["O", 0.7027, 0.0328, 0.7549], ["O", 0.768, 0.4708, 0.59], ["O", 0.426, 0.2785, 0.3265], ["O", 0.8927, 0.1429, 0.5662], ["O", 0.9879, 0.4697, 0.0279], ["Ga", 0.431, 0.192, 0.873], ["O", 0.5428, 0.2906, 0.7931], ["O", 0.5755, 0.4344, 0.4285], ["Sn", 0.2221, 0.9903, 0.8797], ["Sn", 0.2443, 0.534, 0.2093], ["O", 0.3715, 0.8875, 0.852]]}, "structure_after_r2scan": {"lattice_angstrom": [[11.425, 0.103, -0.106], [0.103, 11.727, 0.188], [-0.106, 0.188, 11.71]], "sites_fractional": [["Ga", 0.9815, 0.9393, 0.0446], ["Sn", 0.7553, 0.0771, 0.4726], ["O", 0.9427, 0.8415, 0.3662], ["Ga", 0.417, 0.9499, 0.7092], ["O", 0.9027, 0.4646, 0.7586], ["O", 0.4549, 0.8621, 0.1171], ["O", 0.2867, 0.1415, 0.9355], ["Sn", 0.431, 0.3944, 0.6968], ["Sn", 0.9412, 0.5357, 0.5798], ["O", 0.5217, 0.6516, 0.2801], ["Sn", 0.8043, 0.4642, 0.0391], ["O", 0.8696, 0.8584, 0.1311], ["Ga", 0.5578, 0.606, 0.8307], ["O", 0.8597, 0.0665, 0.9901], ["O", 0.437, 0.6452, 0.5319], ["O", 0.9766, 0.3772, 0.5448], ["Ga", 0.108, 0.0937, 0.2649], ["O", 0.0642, 0.6152, 0.8009], ["O", 0.6692, 0.7047, 0.1272], ["Sn", 0.3223, 0.9433, 0.4285], ["O", 0.7533, 0.2722, 0.6892], ["O", 0.6003, 0.0873, 0.3673], ["O", 0.6643, 0.6912, 0.5174], ["O", 0.1657, 0.2109, 0.5485], ["O", 0.7822, 0.319, 0.9486], ["Sn", 0.7907, 0.7603, 0.0195], ["O", 0.2479, 0.9049, 0.033], ["O", 0.0274, 0.9503, 0.5995], ["Ga", 0.7172, 0.029, 0.9272], ["O", 0.2254, 0.3677, 0.1365], ["O", 0.3179, 0.8947, 0.5975], ["Ga", 0.1809, 0.2632, 0.8623], ["Ga", 0.335, 0.9819, 0.1473], ["O", 0.4511, 0.0962, 0.1608], ["O", 0.8328, 0.6127, 0.9669], ["Ga", 0.6039, 0.085, 0.2124], ["O", 0.6612, 0.7051, 0.7621], ["O", 0.147, 0.0055, 0.395], ["Sn", 0.575, 0.8097, 0.2434], ["Sn", 0.3636, 0.7735, 0.9975], ["O", 0.283, 0.8915, 0.2696], ["O", 0.4679, 0.0925, 0.7451], ["O", 0.6395, 0.4469, 0.1011], ["Ga", 0.6236, 0.5402, 0.524], ["O", 0.6589, 0.4909, 0.8835], ["Ga", 0.6238, 0.167, 0.7134], ["O", 0.1637, 0.4223, 0.8571], ["Sn", 0.5263, 0.5815, 0.1283], ["O", 0.7214, 0.8236, 0.3453], ["O", 0.0977, 0.5745, 0.488], ["O", 0.4275, 0.2829, 0.5674], ["O", 0.6211, 0.1393, 0.5623], ["O", 0.919, 0.7024, 0.6117], ["Sn", 0.8261, 0.759, 0.473], ["O", 0.8818, 0.602, 0.4062], ["Ga", 0.5237, 0.7731, 0.5215], ["O", 0.7756, 0.2538, 0.4111], ["O", 0.691, 0.2097, 0.1671], ["O", 0.8678, 0.3704, 0.179], ["Ga", 0.0842, 0.7433, 0.8831], ["Ga", 0.8296, 0.2342, 0.2648], ["Ga", 0.8414, 0.3005, 0.5491], ["Sn", 0.0449, 0.3464, 0.1384], ["O", 0.2282, 0.0608, 0.7155], ["Sn", 0.6261, 0.2851, 0.018], ["Ga", 0.4996, 0.1818, 0.453], ["O", 0.5028, 0.6666, 0.9689], ["O", 0.4489, 0.2886, 0.0145], ["O", 0.2283, 0.6885, 0.6626], ["O", 0.1189, 0.6858, 0.2553], ["O", 0.596, 0.1261, 0.9569], ["O", 0.4229, 0.4498, 0.1918], ["O", 0.0669, 0.0246, 0.9413], ["O", 0.4126, 0.5231, 0.8191], ["O", 0.0544, 0.9654, 0.1867], ["O", 0.2406, 0.1252, 0.1841], ["O", 0.3062, 0.5144, 0.3719], ["O", 0.4818, 0.8652, 0.3955], ["O", 0.2365, 0.6822, 0.919], ["O", 0.7177, 0.8723, 0.9071], ["Sn", 0.2684, 0.6086, 0.5132], ["O", 0.004, 0.2126, 0.2454], ["Sn", 0.0576, 0.1133, 0.628], ["Sn", 0.1091, 0.8468, 0.3116], ["Sn", 0.2429, 0.5654, 0.7886], ["O", 0.2833, 0.4796, 0.6374], ["O", 0.043, 0.1993, 0.7821], ["Sn", 0.7318, 0.4245, 0.7502], ["Sn", 0.3608, 0.2519, 0.1642], ["O", 0.3781, 0.0862, 0.4954], ["O", 0.3396, 0.645, 0.1216], ["O", 0.967, 0.8035, 0.961], ["O", 0.7692, 0.9076, 0.5631], ["O", 0.3176, 0.2747, 0.7662], ["O", 0.1369, 0.8621, 0.7949], ["O", 0.2002, 0.7866, 0.4584], ["O", 0.6654, 0.9488, 0.1745], ["O", 0.5734, 0.4907, 0.6708], ["Ga", 0.0255, 0.5874, 0.3429], ["Ga", 0.4457, 0.4283, 0.3511], ["O", 0.0821, 0.4753, 0.2495], ["O", 0.5406, 0.8761, 0.6419], ["Sn", 0.1528, 0.839, 0.6255], ["O", 0.836, 0.0622, 0.319], ["Ga", 0.0116, 0.4823, 0.8692], ["O", 0.0655, 0.2544, 0.9933], ["Ga", 0.8195, 0.9184, 0.2625], ["Ga", 0.9716, 0.1542, 0.9193], ["Sn", 0.6973, 0.866, 0.7215], ["Ga", 0.3074, 0.1808, 0.6175], ["O", 0.7121, 0.0358, 0.766], ["O", 0.7698, 0.4762, 0.58], ["O", 0.4239, 0.2712, 0.3275], ["O", 0.8928, 0.1411, 0.5684], ["O", 0.9866, 0.4684, 0.0211], ["Ga", 0.4336, 0.1865, 0.8741], ["O", 0.5492, 0.2874, 0.799], ["O", 0.5781, 0.4358, 0.427], ["Sn", 0.2235, 0.9898, 0.8774], ["Sn", 0.246, 0.5339, 0.2078], ["O", 0.3774, 0.8915, 0.8531]]}, "run_times": ["r²SCAN and HSE06 on the channel in our DFT code, 2 runs (3 to 12 atoms): 24 to 45 s each on 16 vCPUs (AMD EPYC, Intel Xeon).", "melt, quench and vibrations of the glass with PET-MAD, 6 runs (121 atoms): 1,995 to 3,324 s each on 4 vCPUs (AMD EPYC).", "r²SCAN relaxation of the glass in our DFT code, 6 runs (121 atoms): 168 to 764 s each on 16 vCPUs (AMD EPYC, Intel Xeon).", "levels of the glass in our DFT code, once with HSE06 and twice with dielectric-dependent PBE0, 6 runs (121 atoms): 390 to 684 s each on 16 vCPUs (AMD EPYC, Intel Xeon).", "melt and quench of the film with PET-MAD, 16 runs (144 atoms): 1,866 to 4,532 s each on 4 vCPUs (AMD EPYC).", "relaxation of the sheet on the film with PET-MAD and D3, 16 runs (180 atoms): 443 to 1,261 s each on 4 vCPUs (AMD EPYC).", "r²SCAN+rVV10 relaxation of the stack in our DFT code, 16 runs (180 atoms): 93 to 167 s each on 16 vCPUs (AMD EPYC, Intel Xeon)."]}